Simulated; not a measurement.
{"formula": "PbAl4O7", "space_group": "Pmn2_1", "property": "band gap", "method": {"name": "HSE06, without phonons or spin–orbit coupling, but for the values that name the coupling", "program": "dft", "known_error": "In our tests on 56 compounds of Tl, Pb or Bi, HSE06 without spin–orbit coupling missed the measured gap by 0.5 eV on average, and was usually too wide."}, "notes": ["The change that spin–orbit coupling makes to the gap is from HSE06 made self-consistent with it.", "In our tests on 16 gaps under 4 eV, HSE06 with the coupling was 0.2 eV narrower than measured on average, and it can be 1 eV narrower in an ionic crystal.", "Coordinates of k are in the reciprocal axes of the conventional cell."], "values": {"band_gap_eV": 5.06, "gap_type": "indirect", "valence_top_at": "zone-boundary point k = (0, 0.5, 0)", "conduction_bottom_at": "Γ", "least_direct_gap_eV": 5.69, "least_direct_gap_at": "Γ", "band_gap_with_spin_orbit_eV": 4.79, "least_direct_gap_with_spin_orbit_eV": 5.27}, "structure": {"cell": {"a": 12.741, "b": 5.164, "c": 4.938}, "sites": [["Pb", "2a", 0, 0.1661, 0], ["Al", "4b", 0.1199, 0.6733, 0.3793], ["Al", "4b", 0.2475, 0.1739, 0.366], ["O", "2a", 0, 0.7992, 0.2667], ["O", "4b", 0.1312, 0.3441, 0.2949], ["O", "4b", 0.1389, 0.7187, 0.7205], ["O", "4b", 0.2212, 0.8629, 0.2169]], "relaxed_in": "r²SCAN", "starting_structure": "a calculated one from the Alexandria database"}, "ground_state": {"method": "r²SCAN", "program": "dft", "energy_above_hull_meV_per_atom": 56, "band_gap_eV": 4.22, "band_gap_with_spin_orbit_eV": 3.93, "magnetic_order": "none"}, "run_times": {"this_property": ["HSE06 single point with band energies, 2 runs (24 atoms): 30 s (12 k-points, bands at 3 k-points) and 32 s (18 k-points, bands at 7 k-points) on 16 vCPUs (Intel Xeon).", "HSE06+SOC single point with band energies (24 atoms, 12 k-points, bands at 3 k-points): 72 s on 16 vCPUs (AMD EPYC).", "Together these used 36 vCPU-minutes."]}}